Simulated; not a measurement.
{"material": "Im-3m Mo(100) on Pa-3 PdAs₂(100)", "family": "joints between two conductors", "design": {"substrate": "PdAs2", "film": "Mo", "fit": 1}, "method": "One abrupt interface between two stoichiometric slabs in vacuum, at 0 K, with the film strained to the substrate. Each crystal was relaxed beforehand in r²SCAN+rVV10 in VASP. The learned potential PET-MAD ranked its faces and endings, and with D3 chose the arrangement, and but for a ferromagnet set the film's thinning and inner displacements and each slab's far face, which DFT holds as they are. r²SCAN+rVV10 in our DFT code (PAW, 480 eV, dipole correction) relaxed up to 6 Å on each side of the interface, and the same atoms of each slab alone, for up to three pairs of endings. The values are those of the pair with the highest work of separation less what its two cuts cost in the potential.", "check_against_measurements": {"summary": "The works were compared with published values for 30 pairs. The 6 pairs of solid elements, whose values rest on estimated surface energies, were 0.27 J/m² off (root mean square), but the 24 of a metal on a carbide, nitride or boride, mostly measured as liquid drops and then raised by 28% (the median by which the solid metals' calculated surface energies exceed their liquids' measured surface tensions), were 1.3 J/m² too high on average, and their differences hardly beat predicting none (1.15 against 1.26 J/m²). The work functions of 41 faces, nearly all of elements, were 0.31 eV off, and 0.11 eV too low on average. Works between other compounds, and the distance, are unchecked. About a fifth of the library was added after this comparison: most of its magnets, ordered alloys and semimetals, every crystal of over 24 atoms, and those with Pr, Nd or a noble gas.", "properties": {"work of separation": {"bar": "missed, with an error in a change of 1.18 J/m², against a bar of 0.45 and 1.44 for predicting no change", "least_change_taken_as_resolved": "1.45 J/m²"}, "contact potential": {"bar": "missed, with an error in a change of 0.41 eV, against a bar of 0.30 and 0.82 for predicting no change", "least_change_taken_as_resolved": "0.45 eV"}}}, "warnings": ["Nothing tests whether the two crystals would react, or whether this interface could be grown. Other faces, endings or oxygen contents can give very different values."], "substrate": {"formula": "PdAs2", "space_group": "Pa-3", "lattice_lengths_A": [6.01, 6.01, 6.01], "face": "(100)", "cells_in_the_ending": 1, "outer_planes_before_relaxing": "As₂, Pd₂ at 0.7 Å, As₂ at 1.4 Å", "bare_work_function_eV": 5.16}, "film": {"formula": "Mo", "space_group": "Im-3m", "lattice_lengths_A": [3.149, 3.149, 3.149], "face": "(100)", "cells_in_the_ending": 1, "outer_planes_before_relaxing": "Mo, Mo at 1.6 Å", "bare_work_function_eV": 4.2}, "fit": "4 cells of Mo(100) on 1 of PdAs₂(100), with [010] along [010], in 36.1 Å² and 56 atoms; the film is strained by −4.6% and −4.6% in the plane and +2.6% along its normal", "values": {"work_of_separation_J_per_m2": 3.74, "shortest_distance_across_A": 2.5, "contact_potential_eV": -0.97}, "standard_errors": {}, "definitions": {"work_of_separation_J_per_m2": "The energy to part the interface into two relaxed slabs, with the film still strained.", "shortest_distance_across_A": "The shortest distance between an atom of the substrate and one of the film.", "contact_potential_eV": "The film's work function less the substrate's, on the bare faces that join."}, "search": ["the learned potential PET-MAD, with D3's dispersion, relaxed 32 placings, and has a work of separation of 3.75 J/m² for this one", "PdAs₂ ends, before relaxing and in one cell of its face, in As₂, Pd₂ at 0.7 Å, As₂ at 1.4 Å"], "other_endings": [], "bonding": "shortest distance across 2.50 Å (Mo–As, the film's atom first); contacts within 1.17 times their covalent radii and 0.7 Å of both atoms' shortest: Mo–As 33.2 per nm² at 2.50–3.13 Å, Mo–Pd 16.6 per nm² at 2.90–3.14 Å", "structure": {"cell_A": [[6.01, 0.0, 0.0], [0.0, 6.01, 0.0], [0.0, 0.0, 38.4]], "symbols": "As As Pd Pd As As As As Pd Pd As As As As Pd Pd As As As As Pd Pd As As Mo Mo Mo Mo Mo Mo Mo Mo Mo Mo Mo Mo Mo Mo Mo Mo Mo Mo Mo Mo Mo Mo Mo Mo Mo Mo Mo Mo Mo Mo Mo Mo", "substrate_atoms": 24, "positions_from_the_learned_potential_A": [[3.78, 3.87, 7.57], [5.23, 0.87, 7.58], [5.96, 3.07, 8.33], [3.05, 0.06, 8.33], [2.32, 2.39, 8.8], [0.68, 5.4, 8.8], [3.71, 5.3, 10.56], [5.3, 2.3, 10.56], [0.01, 6.0, 11.23], [3.0, 3.0, 11.23], [2.3, 0.7, 11.91], [0.71, 3.71, 11.91], [3.67, 3.71, 13.54], [5.31, 0.69, 13.54], [5.98, 3.03, 14.2], [2.99, 0.01, 14.22], [2.26, 2.31, 14.95], [0.7, 5.31, 14.96], [3.76, 5.15, 16.56], [5.18, 2.18, 16.41], [6.0, 6.01, 17.28], [2.94, 2.94, 17.29], [2.48, 0.57, 18.04], [5.95, 3.51, 18.29], [5.81, 3.47, 30.83], [4.3, 4.97, 29.35], [5.8, 3.47, 27.66], [4.29, 4.97, 26.06], [5.8, 3.47, 24.43], [4.29, 4.97, 22.85], [5.76, 3.48, 21.23], [4.15, 4.99, 19.32], [2.8, 3.47, 30.83], [1.29, 4.97, 29.35], [2.79, 3.47, 27.66], [1.29, 4.97, 26.06], [2.79, 3.47, 24.44], [1.28, 4.97, 22.85], [2.8, 3.47, 21.18], [1.32, 5.02, 19.71], [5.81, 0.46, 30.83], [4.3, 1.96, 29.35], [5.8, 0.46, 27.66], [4.29, 1.97, 26.06], [5.8, 0.46, 24.43], [4.3, 1.97, 22.83], [5.79, 0.45, 21.19], [4.32, 1.85, 19.58], [2.8, 0.46, 30.83], [1.29, 1.96, 29.35], [2.79, 0.46, 27.66], [1.29, 1.97, 26.06], [2.79, 0.46, 24.44], [1.29, 1.97, 22.86], [2.82, 0.46, 21.29], [1.3, 1.99, 19.74]], "relaxed_positions_A": [[3.78, 3.87, 7.57], [5.23, 0.87, 7.58], [5.96, 3.07, 8.33], [3.05, 0.06, 8.33], [2.32, 2.39, 8.8], [0.68, 5.4, 8.8], [3.71, 5.3, 10.56], [5.3, 2.3, 10.56], [0.01, 6.0, 11.23], [3.0, 3.0, 11.23], [2.3, 0.7, 11.91], [0.71, 3.71, 11.91], [3.66, 3.68, 13.54], [5.35, 0.68, 13.54], [5.99, 3.0, 14.2], [3.02, -0.0, 14.2], [2.26, 2.29, 14.95], [0.73, 5.29, 14.96], [3.82, 5.14, 16.47], [5.18, 2.14, 16.44], [6.04, 5.99, 17.32], [2.95, 2.97, 17.32], [2.71, 0.48, 18.06], [6.22, 3.47, 18.08], [5.99, 3.37, 30.79], [4.48, 4.88, 29.31], [5.98, 3.37, 27.63], [4.47, 4.88, 26.03], [5.98, 3.37, 24.37], [4.47, 4.87, 22.77], [5.95, 3.37, 21.16], [4.39, 4.82, 19.4], [2.98, 3.37, 30.79], [1.47, 4.88, 29.31], [2.97, 3.37, 27.63], [1.47, 4.88, 26.03], [2.97, 3.37, 24.36], [1.47, 4.88, 22.8], [2.98, 3.36, 21.13], [1.51, 4.9, 19.67], [5.99, 0.37, 30.79], [4.48, 1.87, 29.31], [5.98, 0.37, 27.63], [4.47, 1.87, 26.03], [5.98, 0.37, 24.36], [4.48, 1.87, 22.77], [5.98, 0.36, 21.13], [4.57, 1.8, 19.42], [2.98, 0.37, 30.79], [1.47, 1.87, 29.31], [2.97, 0.37, 27.63], [1.47, 1.87, 26.03], [2.97, 0.37, 24.37], [1.48, 1.87, 22.8], [3.0, 0.37, 21.17], [1.44, 1.89, 19.67]], "largest_force_eV_per_A": 0.045}, "run_times": ["structure search with the learned potential PET-MAD and D3 (56 atoms): 101 s on 16 vCPUs (AMD EPYC).", "r²SCAN+rVV10 relaxation of a slab in our DFT code, 3 runs (24 to 56 atoms): 42 to 358 s each on 16 vCPUs (AMD EPYC).", "r²SCAN+rVV10 single point of a slab in our DFT code, 3 runs (24 to 56 atoms): 23 to 92 s each on 16 vCPUs (AMD EPYC)."]}